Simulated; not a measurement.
{"formula": "PbHgO", "space_group": "P4/nmm", "property": "band gap", "method": {"name": "HSE06, without phonons or spin–orbit coupling, but for the values that name the coupling", "program": "dft", "known_error": "In our tests HSE06 closed several narrow gaps, of up to 0.3 eV, and an optical one of 0.75 eV. A zero can also be false where the real crystal has a lower symmetry."}, "notes": ["The calculation keeps the crystal's symmetry, so it could miss a gap that needs orbitals or charges to order, or atoms to pair."], "caution": "The crystal's structure or ground state is in some doubt; see the notes after the results.", "structure": {"origin_choice": 2, "cell": {"a": 3.976, "c": 8.625}, "sites": [["Pb", "2c", 0.25, 0.25, 0.1377], ["Hg", "2c", 0.25, 0.25, 0.5946], ["O", "2a", 0.75, 0.25, 0]], "relaxed_in": "r²SCAN+rVV10", "starting_structure": "a calculated one from the Alexandria database"}, "values": {"band_gap_eV": 0.0, "band_gap_with_spin_orbit_eV": 0.0}, "ground_state": {"method": "r²SCAN+rVV10", "program": "dft", "energy_above_hull_meV_per_atom": 30, "band_gap_eV": 0.0, "band_gap_with_spin_orbit_eV": 0.0, "magnetic_order": "none"}, "notes_on_the_results": {"notes": ["The valence and conduction bands overlap, by at least 0.12 eV.", "When HSE06 is made self-consistent with spin–orbit coupling, any gap is still under 0.05 eV.", "The remaining notes are on the crystal's structure and ground state.", "The crystal's strongest bonds, judged by their lengths, formed layers before its relaxation, and now form a three-dimensional network.", "The ground state's bands, in r²SCAN+rVV10, touch or overlap only slightly, and that functional can close a real gap."]}, "run_times": {"this_property": ["HSE06 single point (6 atoms, 128 k-points): 11 s on 16 vCPUs (AMD EPYC).", "HSE06+SOC single point (6 atoms, 128 k-points): 63 s on 16 vCPUs (AMD EPYC).", "Together these used 20 vCPU-minutes."]}}